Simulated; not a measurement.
{"formula": "Hf4InC2S", "space_group": "P-6m2", "property": "orbital make-up of the electronic states", "method": {"name": "r²SCAN, with Löwdin's projections of the states", "program": "our DFT code", "known_error": "In our tests on 61 crystals, our DFT code and VASP agreed within 0.05 eV on a centre and 1 point on a share nine times in ten, but another choice of orbitals often changes a share by 10 to 60% of itself, and typically moves a centre by 0.1 eV, or by 0.3 for an early metal's d and 0.7 for a metal's p."}, "notes": ["Our DFT code projects the states on free atoms' orbitals, made orthogonal by Löwdin's method, and our own script averages over energy, so counts and shares are approximate.", "A shell's centre is the mean energy of the middle 80% of its filled states, over all its element's atoms, and its marks are the means around their 10% and 90% points. Its count includes its share of the bonds, so a formally empty shell has one too.", "Energies are from the Fermi level, and states are counted down to −17 eV. A shell may have gaps between its marks, so its centre is a mean and needn't be a level. Weight in a distant band can pull a mark far out, and the centre too.", "Densities of states are of both spins, and are converged to about 5%, except beside narrow peaks and in dips. Those at the Fermi level are averaged over about 0.1 eV, so beside a steep edge they take in its tail.", "The rest of the states lies in shells that aren't named, such as most elements' outer s, or in no orbital, as between the atoms. Most metals' empty p shells aren't projected on, so their neighbours' counts and shares take in part of that weight.", "These states are calculated without spin–orbit coupling, which would split Hf 5d and In 5p."], "values": {"filled_shells": {"Hf 5d": {"electrons_per_atom": 2.9, "centre_eV": -3.47, "lower_mark_eV": null, "upper_mark_eV": -0.7}, "In 5s": {"electrons_per_atom": 1.1, "centre_eV": -5.46, "lower_mark_eV": -8.0, "upper_mark_eV": -2.5}, "In 5p": {"electrons_per_atom": 2.2, "centre_eV": -2.56, "lower_mark_eV": -6.7, "upper_mark_eV": -0.9}, "C 2p": {"electrons_per_atom": 3.3, "centre_eV": -3.84, "lower_mark_eV": -5.5, "upper_mark_eV": -2.8}, "S 3p": {"electrons_per_atom": 4.6, "centre_eV": -5.5, "lower_mark_eV": -7.3, "upper_mark_eV": -3.3}}, "states_at_the_fermi_level_per_eV_per_atom": 0.18, "mean_states_per_eV_per_atom_in_ranges_from_the_fermi_level": {"−1.5 to 0 eV": 0.35, "−0.3 to 0 eV": 0.21, "0 to 0.3 eV": 0.18, "0 to 1.5 eV": 0.31}, "shares_at_the_fermi_level_percent": {"Hf 5d": 82, "In 5p": 7, "C 2p": 3, "In 5s": 2, "S 3p": 1, "the rest": 5}, "states_at_the_fermi_level_per_eV_per_atom_of_its_element": {"Hf 5d": 0.29, "In 5s": 0.025, "In 5p": 0.096, "C 2p": 0.021, "S 3p": 0.018}}, "structure": {"cell": {"a": 3.346, "c": 13.388}, "sites": [["Hf", "2g", 0, 0, 0.3643], ["Hf", "2h", "1/3", "2/3", 0.1838], ["In", "1a", 0, 0, 0], ["C", "2i", "2/3", "1/3", 0.274], ["S", "1d", "1/3", "2/3", 0.5]], "relaxed_in": "r²SCAN", "starting_structure": "a calculated one from the Open Quantum Materials Database"}, "ground_state": {"method": "r²SCAN", "program": "our DFT code", "energy_above_hull_meV_per_atom": 0, "magnetic_order": "none"}, "notes_on_the_results": {"notes": ["Part of Hf 5d lies far down, among the s bands, which pull its lower mark down to −9.5 eV, so that isn't given as a value.", "Within 1.5 eV of the Fermi level the density of states, per eV and atom and averaged over about 0.1 eV, is highest (0.45) at −1.30 eV. It stays above half of that from −2.08 to −0.18 eV, which reaches beyond those 1.5 eV. Within 1.5 eV of the Fermi level it is lowest (0.17) at +0.05 eV."]}, "run_times": {"this_property": ["Our DFT code, r²SCAN single point with density of states (8 atoms, 432 k-points, 2,645-point k-mesh for the density of states): 81 s on 4 vCPUs (AMD EPYC)."]}}